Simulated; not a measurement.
{"formula": "Y2Ga9Al", "space_group": "P4/mmm", "property": "Bader charges", "method": {"name": "r²SCAN, with Bader's analysis of the density", "program": "our DFT code", "known_error": "In our tests on over 100 crystals, our DFT code's and VASP's mean charges of an element differed by 0.01 e in the median, and by about 0.3 e at most, in perchlorates, where our DFT code's match a calculation with all the electrons."}, "notes": ["Sites are numbered by element in the order of the structure's list, and are given only where an element's atoms differ by 0.05 e or more.", "A Bader charge is not an oxidation state: in a salt it's usually smaller, and in an alloy it also counts how the atoms share the space.", "Our own script averages the atoms' charges, and gives any maximum of the density on a bond between two like atoms of a non-metal or metalloid to those atoms.", "Electrons between the atoms, as in an electride, count as an atom's unless the density has a maximum there."], "values": {"mean_charges_e": {"Y": 1.51, "Ga": -0.43, "Al": 0.85}, "charges_of_unlike_sites_e": {"Ga1": -0.2, "Ga2": -0.5, "Ga3": -0.51, "Ga4": -0.41}, "mean_basin_volumes_Å3": {"Y": 15.5, "Ga": 19.9, "Al": 12.6}}, "structure": {"cell": {"a": 4.249, "c": 12.348}, "sites": [["Y", "2g", 0, 0, 0.3251], ["Ga", "1c", 0.5, 0.5, 0], ["Ga", "2e", 0, 0.5, 0.5], ["Ga", "2h", 0.5, 0.5, 0.3409], ["Ga", "4i", 0, 0.5, 0.1462], ["Al", "1a", 0, 0, 0]], "relaxed_in": "r²SCAN", "starting_structure": "a calculated one from the Alexandria database"}, "ground_state": {"method": "r²SCAN", "program": "our DFT code", "energy_above_hull_meV_per_atom": 103, "magnetic_order": "none"}, "run_times": {"this_property": ["Our DFT code, r²SCAN single point with Bader charges (12 atoms, 384 k-points): 30 s on 4 vCPUs (AMD EPYC)."]}}